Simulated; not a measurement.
{"property": "charge levels of a point defect", "host": "4H-SiC", "formula": "SiC", "space_group": "P6_3mc", "defect": "an interstitial H", "symbol": "H_i", "method": "The defects' values and the gaps are calculated by DFT, and not measured. The main ones are the hybrid HSE06's, with r²SCAN's beside them where those were obtained. The program is the DFT code, a plane-wave PAW code, at 420 eV, with one mean-value k-point in each supercell. In every functional the cell is held at r²SCAN's lattice, and the host's sites and the distances between them are r²SCAN's. At each charge r²SCAN relaxed many starts in the small cell (sites, bonds made or broken, spins and random moves), and the best of those in the main cell. HSE06 then relaxed the best few at the charges that might be stable, with further starts where a carrier might settle on one atom. In the main cell the lowest states' energies add r²SCAN's change from that k-point to a 2×2×2 mesh. Charged cells have Kumagai and Oba's correction (Phys. Rev. B 89, 195205), by our own code, with the static permittivity. Band edges are the perfect crystal's in the same functional, a hybrid's from a coarse mesh plus r²SCAN's change to a fine one, and they aren't shifted to the measured gap. As a check of the size, r²SCAN's lowest structures were relaxed again in the large cell. There is no spin–orbit coupling, dispersion term or vibrational energy. Each run's spin is collinear and fixed. Open shells with no net spin were tried only on dangling bonds in a covalent crystal, or where some moments had turned over by themselves. Holes on separate anions were mostly tried only with parallel spins, so their net spin is undecided.", "known_error": "Against 60 measured levels of pairs, most of them in Si and none a deep one in an oxide, this method's HSE06 missed by 0.09 eV on average and by at most 0.42, so close levels or spins may be in the wrong order, and 14 of the 60 came out metastable or at or beyond a band's edge. Against 18 measured binding energies HSE06 missed by 0.21 eV on average and by at most 0.74, nearly always binding too strongly. Other functionals' values weren't checked against measurements. Levels in wide-gap oxides and nitrides are probably less sure, since they move with the share of exact exchange. The large cell moved about 95% of r²SCAN's levels and bindings by 0.09 eV or less, though it tends to move a layered host's further. Searching 61 defects again, with three times the random moves, found a lower state in HSE06 for 5 of them, by 0.2 to 0.5 eV, and at 7 of 183 stable charges.", "definitions": "Each charge has the lowest sites, shape and spin that were found for it, so a level may join states on unlike sites. Levels are thermodynamic. Stable charges, structures and unlabelled values are HSE06's. A level at or just beyond an edge is of a localised state, and may lie inside the real gap, above all where HSE06's is too narrow. Another functional's values are for the same charges, from its own valence band, and may lie outside its own gap. They're left out where no such state was obtained in it, or its lowest isn't counted. A state isn't counted if a carrier has over 30% of its weight spread on the far half of the atoms, so shallow, hydrogen-like levels are missing, and such a donor or acceptor shows as charged across the gap. Nor is one in which the host breaks down at an extreme charge, by joining its anions with more holes than the parts bring or by further atoms leaving their sites, though most that have a milder charge's shape do count, as do most pairs with v_O at +2. Such states weren't searched in full. A state's energy is its cell's less the perfect cell's, with its electrons exchanged at the valence band's top and no reservoir for its atoms. Its nearest atoms are in Å from its middle. An atom's moment is the spin in its share of the cell, which can be a neighbour's dangling bond's. A small v is a vacancy.", "notes_with_values_in_HSE06_unless_they_name_another_method": [], "band_gap_eV": {"HSE06": 3.14, "r2SCAN": 2.6}, "stable_charges_in_HSE06": [1, -1], "charge_transition_levels": [{"transition": "(+1/-1)", "above_valence_band_eV": {"HSE06": 1.77, "r2SCAN": 1.34, "r2SCAN_in_the_large_cell": 1.34}, "below_conduction_band_in_HSE06_eV": 1.37}], "levels_of_metastable_charges_between": [{"transition": "(+1/0)", "above_valence_band_eV": {"HSE06": 2.34, "r2SCAN": 1.88, "r2SCAN_in_the_large_cell": 1.88}, "below_conduction_band_in_HSE06_eV": 0.8}, {"transition": "(0/-1)", "above_valence_band_eV": {"HSE06": 1.2, "r2SCAN": 0.81, "r2SCAN_in_the_large_cell": 0.8}, "below_conduction_band_in_HSE06_eV": 1.94}], "states": [{"method": "HSE06, with r²SCAN's change to the finer mesh in its energy", "charge": 1, "stable_for_fermi_levels_eV": [0.0, 1.77], "net_spin_μB": 0, "structure": "One H lies between the sites, with 1 C at 1.11 Å.", "energy_eV": {"HSE06": -15.245}, "of_which_Kumagai_Oba_correction_eV": 0.183, "nearest_atoms": ["H 0.00 0.00 0.00", "C -0.04 -1.11 0.10", "Si 1.64 -0.26 0.82", "Si -1.69 -0.25 0.82", "C 1.51 1.50 0.15", "Si -0.03 -1.18 -1.83", "C -1.58 1.50 0.15", "Si -0.03 2.41 0.78"]}, {"method": "HSE06, with r²SCAN's change to the finer mesh in its energy", "charge": 0, "stable_for_fermi_levels_eV": null, "net_spin_μB": 1, "structure": "One H lies between the sites, with 3 Si at 1.94 Å and 6 C at 2.09 to 2.31 Å. Its largest moments, in μB, are 0.47 on H.", "energy_eV": {"HSE06": -12.907}, "of_which_Kumagai_Oba_correction_eV": 0}, {"method": "HSE06, with r²SCAN's change to the finer mesh in its energy", "charge": -1, "stable_for_fermi_levels_eV": [1.77, 3.14], "net_spin_μB": 0, "structure": "One H lies between the sites, with 4 Si at 1.79 to 1.81 Å.", "energy_eV": {"HSE06": -11.704}, "of_which_Kumagai_Oba_correction_eV": 0.151, "nearest_atoms": ["H 0.00 0.00 0.00", "Si 0.00 0.00 1.79", "Si 1.48 0.85 -0.62", "Si -1.48 0.85 -0.62", "Si 0.00 -1.71 -0.62", "C -1.58 0.91 1.27", "C 0.00 -1.82 1.27", "C 1.58 0.91 1.28", "C 1.58 -0.91 -1.30", "C -1.57 -0.91 -1.30", "C 0.00 1.82 -1.30"], "next_state_found": {"method": "HSE06, with r²SCAN's change to the finer mesh in its energy", "higher_by_eV": {"HSE06": 0.03}, "net_spin_μB": 0, "structure": "One H lies between the sites, with 3 Si at 1.77 Å."}}], "search": {"charges_tried": [-3, -2, -1, 0, 1, 2, 3], "r2SCAN_relaxations_in_the_small_cell": 349, "r2SCAN_relaxations_in_the_main_cell": 22, "HSE06_relaxations": 9}, "host_crystal": {"lattice": "relaxed in r²SCAN", "primitive_cell_Å": ["3.0775 0.0000 0.0000", "-1.5388 2.6652 0.0000", "0.0000 0.0000 10.0765"], "atoms_Å": ["Si 0.0000 0.0000 10.0762", "Si 0.0000 0.0000 5.0380", "Si 0.0000 1.7768 2.5194", "Si 1.5388 0.8884 7.5577", "C 0.0000 0.0000 1.8885", "C 0.0000 0.0000 6.9268", "C 0.0000 1.7768 4.4143", "C 1.5388 0.8884 9.4526"], "static_permittivity_in_r2SCAN_xx_yy_zz": [9.7, 9.7, 10.4], "supercells": {"small": {"atoms": 96, "nearest_image_Å": 10.7}, "main": {"atoms": 160, "nearest_image_Å": 12.3, "matrix": [[0, 4, 0], [2, -1, -1], [-5, -2, 0]], "k_point": [0.188, 0.145, 0.25]}, "large": {"atoms": 320, "nearest_image_Å": 15.9}}}, "run_times": ["search of many r²SCAN relaxations, four at a time, in the small cell, 7 runs (97 atoms): 263 to 903 s each on 16 vCPUs (AMD EPYC).", "r²SCAN relaxation, in the main cell, 23 runs: 28 to 136 s each on 8 vCPUs (AMD EPYC).", "HSE06 band edges, in the primitive cell (8 atoms): 8 s on 32 vCPUs (AMD EPYC).", "r²SCAN band edges, in the primitive cell, 2 runs (8 atoms): 6 to 10 s each on 32 vCPUs (AMD EPYC).", "HSE06 relaxation, in the main cell, 10 runs: 5 to 9 s each on one H100.", "r²SCAN single point, in the main cell on 2×2×2 k-points, 17 runs: 28 to 81 s each on 16 vCPUs (AMD EPYC).", "r²SCAN single point, in the main cell, 8 runs: 18 to 46 s each on 8 vCPUs (AMD EPYC).", "r²SCAN relaxation, in the large cell: 31 s on 32 vCPUs (AMD EPYC).", "r²SCAN relaxation, in the large cell, 3 runs: 4 to 5 s each on one H100."]}